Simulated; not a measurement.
{"formula": "CrRuIr2", "space_group": "P4/mmm", "property": "magnetic ground state among collinear orders", "method": {"name": "r²SCAN", "program": "dft", "known_error": "On metals of V to Ni other than oxides and halides in our tests, it told rightly whether a magnet has a net moment or is an antiferromagnet in 82 of 96, made strong magnets' net moments 14% too large on average, and gave moments to 13 of 22 that have no magnetic order. Its competing phases and elements may have used any of our builds. Put on one zero, their energies agreed within 0.13 meV per atom in nine of ten, but about one magnetic run in fifty ended in another state."}, "notes": ["The moments are spins alone, and a site's is that within a sphere whose radius is about 0.4 of its atom's shortest bond.", "The values with spin–orbit coupling rest on a further run, with no atom moved and the spins started along c. All the others leave it out.", "The polarisation is averaged over about 0.1 eV.", "Moments that are too large can reverse the polarisation's sign, as they do in iron.", "r²SCAN puts the magnetic metals Cr, Fe and Co too low in energy beside many of their compounds, so one that has been made can seem unstable, most of all where that element is among its competing phases.", "In our tests r²SCAN made most magnetic metals' net moments too large, a few by over half. A weak moment can be several times too large, and even a large one may not be real.", "The magnetic orders were compared without spin–orbit coupling, which is strong on Ru, and can change which is lowest."], "caution": "Some of these results are doubtful; see the notes after them.", "values": {"magnetic_order": "ferrimagnetic", "kind_of_order_is_decided_in_this_method": true, "net_moment_μB_per_formula_unit": 0.87, "magnetisation_T": 0.19, "site_moments_μB": {"Cr": 2.36, "Ru": -0.83, "Ir": -0.34}, "spin_polarisation_at_fermi_level_percent": 13, "with_spin_orbit": {"sizes_of_spin_moments_μB": {"Cr": 2.35, "Ru": 0.81, "Ir": 0.34}, "net_spin_moment_μB_per_formula_unit": 0.89}, "without_it_on_the_same_k_points": {"sizes_of_spin_moments_μB": {"Cr": 2.35, "Ru": 0.85, "Ir": 0.35}, "net_spin_moment_μB_per_formula_unit": 0.82}, "list_of_orders": [{"order": "parallel spins on Cr with Ru opposed", "energy_meV_per_magnetic_atom": 0}, {"order": "spins opposed in all of the Cr–Ru pairs at 2.69 Å, half of the Cr–Cr pairs at 3.78 Å and none at 3.80 Å (0.7 μB on Ru)", "energy_meV_per_magnetic_atom": 74}, {"order": "spins opposed in all of the Cr–Cr pairs at 3.78 Å and all at 3.80 Å (no moment on Ru)", "energy_meV_per_magnetic_atom": 91}]}, "structure": {"cell": {"a": 3.805, "c": 3.783}, "sites": [["Cr", "1a", 0, 0, 0], ["Ru", "1c", 0.5, 0.5, 0], ["Ir", "2e", 0, 0.5, 0.5]], "relaxed_in": "r²SCAN", "starting_structure": "a calculated one from the Alexandria database"}, "ground_state": {"method": "r²SCAN", "program": "dft", "energy_above_hull_meV_per_atom": 21}, "notes_on_the_results": {"notes": ["By their coarse meshes of k-points, the list's energies can be several meV off.", "This is the lowest state found from nine collinear starts. The list's distances and energies, per Cr, are from rougher runs with fewer k-points, on the structure relaxed from parallel spins. The order that ends lowest has all of Cr–Ru at 2.69 Å, none of Cr–Cr at 3.78 Å and none at 3.80 Å opposed. The list leaves out further states, from +146 up."]}}